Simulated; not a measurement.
{"formula": "AlN", "space_group": "P6_3mc", "property": "a dopant's or impurity's charge states, levels and formation energy", "of": {"defect": "Ag on Al's site"}, "series": ["Guests on Al's site in AlN (P6_3mc)", "Ag on Al's site in different crystals"], "results": {"r²SCAN": {"method": {"name": "r²SCAN supercell at one k-point, searched from several starting structures in PBEsol, corrected for its size, and set against HSE06's band edges, with the energies of the states that are stable or nearly so from a larger supercell of 156 atoms", "program": "VASP 6.6.1 for the supercells and the alignment of the band edges, and our DFT code for the host's permittivities, gap in HSE06 and competing phases, with our own scripts for the search, the relaxations and the size correction", "known_error": "As it's run here, against 33 measured levels of 4d and 5d metals on a site (21 in Si or Ge), this method was 0.18 eV off on average, or 14% of the gap (35% at worst), and mostly too high, where guessing mid-gap is 26% off. Any that it didn't find in the gap (5) count as at its edge. That passed our mark. The tests of the method as it's run here weren't blind: the calculation, and our rules for which values count, were refined after results on those cases had been seen, though nothing was fitted to them. Formation energies were checked only for 8 interstitial 3d metals in Si, and were 0.43 eV (16%) from measured ones on average, and mostly too low.", "formation_energies": "They are VASP's, all lowered by 0.07 eV, which is our DFT code's difference from it on single points at a charge of −2, each with its own elements. That is because VASP's PAW files here are lighter."}, "values": {"host_band_gap_in_HSE06_eV": 5.6, "stable_charges": [1, 0, -1, -2], "transition_levels": [{"charges": "+1/0", "above_valence_band_eV": 1.26, "below_conduction_band_eV": 4.34}, {"charges": "0/-1", "above_valence_band_eV": 1.95, "below_conduction_band_eV": 3.65}, {"charges": "-1/-2", "above_valence_band_eV": 2.74, "below_conduction_band_eV": 2.85}], "formation_energy_with_fermi_level_at_valence_band_top_eV": {"+2": 5.13, "+1": 4.81, "0": 6.07, "-1": 8.02, "-2": 10.76}, "formation_energy_with_fermi_level_in_mid_gap_eV": 5.17, "growth_for_these_energies": {"favours_the_defect": "most", "chemical_potentials_from_elements_at_0_K_eV": {"Ag": 0.0, "Al": -2.23}, "in_equilibrium_with": ["elemental Ag", "N₂ gas at 1000 K and 1 bar"]}, "unpaired_electrons": {"+1": 3, "0": 2, "-1": 1, "-2": 0}, "capture_of_a_carrier": {"charge_before": -1, "captures": "electron", "zero_phonon_line_eV": 2.85, "relaxation_energy_eV": 0.61, "mean_phonon_energy_meV": 77, "huang_rhys_factor": 7.9, "classical_barrier_to_nonradiative_capture_eV": 2.07, "emission_peak_if_radiative_eV": 2.24, "emission_width_at_300_K_eV": 0.54}, "further_charges_may_be_stable": true}, "bader_charges": {"method": "Bader's partition of r²SCAN's density in our DFT code, on VASP's structures and spins, in units of e. They are usually much smaller than formal charges.", "by_the_cell's_charge": {"+1": {"guest": 0.76, "atom_that_it_replaces": 2.5, "nearest_neighbours": [{"element": "N", "count": 4, "mean_charge": -1.95, "in_the_perfect_crystal": -2.5}]}, "0": {"guest": 0.68, "atom_that_it_replaces": 2.5, "nearest_neighbours": [{"element": "N", "count": 4, "mean_charge": -2.09, "in_the_perfect_crystal": -2.5}]}, "−1": {"guest": 0.54, "atom_that_it_replaces": 2.5, "nearest_neighbours": [{"element": "N", "count": 4, "mean_charge": -2.23, "in_the_perfect_crystal": -2.5}]}, "−2": {"guest": 0.32, "atom_that_it_replaces": 2.5, "nearest_neighbours": [{"element": "N", "count": 4, "mean_charge": -2.35, "in_the_perfect_crystal": -2.5}]}}}, "second_code": {"method": "Our DFT code repeated the stable states in r²SCAN as single points on VASP's structures and spins, with its own PAW files and its own energies of the elements. It then searched each for a lower electronic state, with the spin free and the atoms held. The structures, the band edges, any change in a larger supercell and any hydrogen-like estimate are taken from the first calculation, so those aren't checked.", "levels_above_valence_band": {"(+1/0)": {"VASP_eV": 1.26, "dft_eV": 1.25, "difference_as_percent_of_the_gap": -0.2}, "(0/−1)": {"VASP_eV": 1.95, "dft_eV": 1.93, "difference_as_percent_of_the_gap": -0.4}, "(−1/−2)": {"VASP_eV": 2.74, "dft_eV": 2.73, "difference_as_percent_of_the_gap": -0.3}}, "formation_energy_from_the_elements_in_mid_gap": {"VASP_eV": 7.46, "dft_eV": 7.39, "difference_as_percent": -0.9}, "search_by_charge": {"+1": "It found no state more than 0.05 eV lower.", "0": "It found no state more than 0.05 eV lower.", "−1": "It found no state more than 0.05 eV lower.", "−2": "It found no state more than 0.05 eV lower."}}, "g0w0": {"method": "Our DFT code ran G₀W₀ from r²SCAN, without spin–orbit coupling, on the host's own cell, with a k-mesh of 5×5×3, and on the defect's closed shells, with the supercell's 64 sites and one k-point. A closed shell's quasiparticle gives the level with the atoms held, and our own code corrects that for the cell's size, taking its charge as a point. VASP's energy of the relaxation that follows is added where an electron leaves, and subtracted where one arrives. A level that takes several electrons at once is the mean of its steps. These levels weren't converged in the cell's size or checked against measurements, and a d or f level can depend strongly on the functional from which G₀W₀ starts.", "host's_gap_eV": 6.4, "levels": {"(−1/−2)": {"r²SCAN's_level_as_percent_of_HSE06's_gap": 49, "G₀W₀'s_level_above_its_valence_band_eV": 2.86, "as_percent_of_its_gap": 45, "steps": [{"from_charge": -2, "to_charge": -1, "G₀W₀'s_level_with_the_atoms_held_eV": 2.33, "r²SCAN's_relaxation_energy_eV": 0.53}]}}}}, "HSE06": {"method": {"name": "HSE06 supercell at one k-point, with the atoms relaxed from where r²SCAN left them after a search in PBEsol, and corrected for its size, with r²SCAN's changes of energy in a larger supercell of 156 atoms", "program": "Our DFT code, after the semilocal runs in VASP 6.6.1, with our own scripts for the search, the relaxations and the size correction", "known_error": "As it's run here, against 33 measured levels of 4d and 5d metals on a site (21 in Si or Ge), this method was 0.12 eV off on average, or 10% of the gap (32% at worst), and mostly too high, where guessing mid-gap is 26% off. Any that it didn't find in the gap (6) count as at its edge. That passed our mark. The tests of the method as it's run here weren't blind: the calculation, and our rules for which values count, were refined after results on those cases had been seen, though nothing was fitted to them."}, "values": {"host_band_gap_eV": 5.6, "stable_charges": [1, 0, -1, -2], "transition_levels": [{"charges": "+1/0", "above_valence_band_eV": 1.01, "below_conduction_band_eV": 4.59}, {"charges": "0/-1", "above_valence_band_eV": 1.66, "below_conduction_band_eV": 3.94}, {"charges": "-1/-2", "above_valence_band_eV": 2.48, "below_conduction_band_eV": 3.12}], "capture_of_a_carrier": {"charge_before": -1, "captures": "electron", "zero_phonon_line_eV": 3.12, "relaxation_energy_eV": 0.6, "mean_phonon_energy_meV": 76, "huang_rhys_factor": 7.9, "classical_barrier_to_nonradiative_capture_eV": 2.63, "emission_peak_if_radiative_eV": 2.52, "emission_width_at_300_K_eV": 0.53}}, "second_code": {"method": "For a random sample, VASP repeated this study in HSE06 with its own PAW files, from the same structures of r²SCAN's, which it relaxed. It shares the host's gap, the step from the supercell's k-point to the valence-band top, the permittivity and r²SCAN's changes in a larger supercell. It tried only the spins that r²SCAN had, and made no search for a lower state.", "levels_above_valence_band": {"(+1/0)": {"dft_eV": 1.01, "VASP_eV": 1.02, "difference_as_percent_of_the_gap": 0.2}, "(0/−1)": {"dft_eV": 1.66, "VASP_eV": 1.68, "difference_as_percent_of_the_gap": 0.3}, "(−1/−2)": {"dft_eV": 2.48, "VASP_eV": 2.48, "difference_as_percent_of_the_gap": 0.1}}, "formation_energy_from_the_elements_in_mid_gap": {"dft_eV": 7.19, "VASP_eV": 7.19, "difference_as_percent": 0.1}}}, "DD-RSH-CAM": {"method": {"name": "DD-RSH-CAM supercell at one k-point, with the atoms relaxed from where r²SCAN left them after a search in PBEsol, and corrected for its size, with r²SCAN's changes of energy in a larger supercell of 156 atoms", "program": "Our DFT code, after the semilocal runs in VASP 6.6.1, with our own scripts for the search, the relaxations and the size correction", "known_error": "As it's run here, against 31 measured levels of 4d and 5d metals on a site (21 in Si or Ge), this method was 0.17 eV off on average, or 13% of the gap (32% at worst), and mostly too high, where guessing mid-gap is 25% off. Any that it didn't find in the gap (6) count as at its edge. That passed our mark. It gave no value for 2 more. The tests of the method as it's run here weren't blind: the calculation, and our rules for which values count, were refined after results on those cases had been seen, though nothing was fitted to them."}, "values": {"host_band_gap_eV": 6.4, "stable_charges": [4, 1, 0, -1, -2], "transition_levels": [{"charges": "+4/+1", "above_valence_band_eV": 0.34, "below_conduction_band_eV": 6.06}, {"charges": "+1/0", "above_valence_band_eV": 1.68, "below_conduction_band_eV": 4.72}, {"charges": "0/-1", "above_valence_band_eV": 2.25, "below_conduction_band_eV": 4.15}, {"charges": "-1/-2", "above_valence_band_eV": 2.99, "below_conduction_band_eV": 3.41}], "capture_of_a_carrier": {"charge_before": -1, "captures": "electron", "zero_phonon_line_eV": 3.41, "relaxation_energy_eV": 0.64, "mean_phonon_energy_meV": 77, "huang_rhys_factor": 8.3, "classical_barrier_to_nonradiative_capture_eV": 3.02, "emission_peak_if_radiative_eV": 2.77, "emission_width_at_300_K_eV": 0.55}}, "second_code": {"method": "For a random sample, VASP repeated this study in DD-RSH-CAM with its own PAW files, from the same structures of r²SCAN's, which it relaxed. It shares the host's gap, the step from the supercell's k-point to the valence-band top, the permittivity and r²SCAN's changes in a larger supercell. It tried only the spins that r²SCAN had, and made no search for a lower state.", "levels_above_valence_band": {"(+4/+1)": {"dft_eV": 0.34, "VASP_eV": 0.19, "difference_as_percent_of_the_gap": -2.3}, "(+1/0)": {"dft_eV": 1.68, "VASP_eV": 1.68, "difference_as_percent_of_the_gap": 0.0}, "(0/−1)": {"dft_eV": 2.25, "VASP_eV": 2.24, "difference_as_percent_of_the_gap": -0.2}, "(−1/−2)": {"dft_eV": 2.99, "VASP_eV": 2.98, "difference_as_percent_of_the_gap": -0.1}}}}}, "agreement": "The functionals r²SCAN, HSE06 and DD-RSH-CAM agree that this defect can turn positive (a donor level) or negative (an acceptor level), but not on its charges: in r²SCAN and HSE06 it is stable at a charge of +1, 0, −1 and −2; in DD-RSH-CAM at +4, +1, 0, −1 and −2. A level counts here however deep it is, and needn't dope the crystal. Further charges may be stable in r²SCAN. Of the levels that can be compared, (+1/0) differs most: r²SCAN, HSE06 and DD-RSH-CAM put it 22%, 18% and 26% of the way up their gaps, and differ by 8% of the gap. These results aren't independent: the hybrids start from r²SCAN's structures and spins, or from each other's, and try no other charge, and r²SCAN takes HSE06's band edges.", "formation_energy_from_the_elements_in_mid_gap": {"about": "The guest comes from its element at 0 K, and any atom that it replaces returns to its own, so no compound limits their chemical potentials. The Fermi level is in the middle of HSE06's gap, and each method has its own lowest charge there. The elements have r²SCAN's structures and magnetic orders in each method, but for weak moments and moves worth under 0.05 eV, and any change that r²SCAN found in a larger supercell is added in each. Unless it's noted otherwise, the r²SCAN and rev-vdW-DF2 values are VASP's, shifted by our DFT code's difference from it on single points in r²SCAN. The HSE06 value comes from the same code and supercells as its levels, with no dispersion forces. The rev-vdW-DF2 value comes from single points in VASP on r²SCAN's structures and spins, at each charge within 0.5 eV of the lowest in r²SCAN. HSE06's and rev-vdW-DF2's formation energies haven't been checked against measurements.", "r²SCAN": {"program": "VASP, shifted towards our DFT code", "charge": -2, "energy_eV": 7.39}, "HSE06": {"program": "our DFT code", "charge": -2, "energy_eV": 7.19, "by_charge_with_fermi_level_at_valence_band_top_eV": {"+1": 7.64, "0": 8.65, "−1": 10.31, "−2": 12.78}}, "rev-vdW-DF2": {"program": "VASP, shifted towards our DFT code", "charge": -2, "energy_eV": 7.06}, "agreement": {"on_the_sign": "they agree", "spread_eV": 0.33, "spread_as_percent_of_the_mean_size": 5}}, "explaining_quantities": {"about": "These are for the first supercell, and the charges that came out stable, except those whose energy is only an estimate. Each functional relaxes from the last one's structure, and stops once it's predicted to gain under 8 meV more (16 in r²SCAN, after its first step), so distances may be a few hundredths of an Å off its own minimum, or still the last one's. One k-point can split bonds that should be equal, by as much as 6% for a soft centre in a narrow gap, and so a splitting of that size doesn't show a real distortion. A guest's move off its site may be false too. Orbitals are Kohn–Sham ones at the supercell's one k-point, which misses the band edges, and count from that functional's own valence-band top with no correction for the cell's charge, so they aren't transition levels. The nearest atoms needn't all be bonded.", "host_band_edges_on_r²SCAN's_structure_with_the_mean_potentials_aligned": {"r²SCAN": {"valence_band_top_eV": 0.0, "conduction_band_bottom_eV": 4.91}, "HSE06": {"valence_band_top_eV": -0.65, "conduction_band_bottom_eV": 4.95}}, "host_static_permittivity_in_r²SCAN_principal_values": [7.8, 7.8, 9.2], "r²SCAN": {"moments_and_shares": "within VASP's atomic spheres", "nearest_atoms_of_the_replaced_atom_Å": {"N": [1.89, 1.89, 1.89, 1.9]}, "by_charge": {"+1": {"nearest_atoms_Å": {"N": [2.12, 2.12, 2.13, 2.14]}, "guest_off_its_site_Å": 0.0, "largest_move_of_a_host_atom_Å": 0.24, "the_cell's_moment_μB": 3, "moment_on_the_guest_μB": 0.57, "highest_filled_orbital": {"eV": -0.04, "percent_on_the_guest": 21}, "lowest_empty_orbital": {"eV": 0.86, "percent_on_the_guest": 32}}, "0": {"nearest_atoms_Å": {"N": [2.13, 2.15, 2.15, 2.17]}, "guest_off_its_site_Å": 0.06, "largest_move_of_a_host_atom_Å": 0.3, "the_cell's_moment_μB": 2, "moment_on_the_guest_μB": 0.45, "highest_filled_orbital": {"eV": 0.78, "percent_on_the_guest": 35}, "lowest_empty_orbital": {"eV": 1.17, "percent_on_the_guest": 35}}, "-1": {"nearest_atoms_Å": {"N": [2.15, 2.18, 2.19, 2.2]}, "guest_off_its_site_Å": 0.02, "largest_move_of_a_host_atom_Å": 0.31, "the_cell's_moment_μB": 1, "moment_on_the_guest_μB": 0.28, "highest_filled_orbital": {"eV": 1.17, "percent_on_the_guest": 37}, "lowest_empty_orbital": {"eV": 1.48, "percent_on_the_guest": 42}}, "-2": {"nearest_atoms_Å": {"N": [2.23, 2.24, 2.25, 2.25]}, "guest_off_its_site_Å": 0.13, "largest_move_of_a_host_atom_Å": 0.46, "the_cell's_moment_μB": 0, "highest_filled_orbital": {"eV": 1.43, "percent_on_the_guest": 44}, "lowest_empty_orbital": {"eV": 5.73, "percent_on_the_guest": 6}}}}, "HSE06": {"moments_and_shares": "Hirshfeld's and Voronoi's, in our DFT code", "nearest_atoms_of_the_replaced_atom_Å": {"N": [1.89, 1.89, 1.89, 1.9]}, "by_charge": {"+1": {"nearest_atoms_Å": {"N": [2.12, 2.12, 2.12, 2.13]}, "guest_off_its_site_Å": 0.01, "largest_move_of_a_host_atom_Å": 0.24, "the_cell's_moment_μB": 3, "moment_on_the_guest_μB": 0.62, "highest_filled_orbital": {"eV": -0.16, "percent_on_the_guest": 9}, "lowest_empty_orbital": {"eV": 1.63, "percent_on_the_guest": 21}}, "0": {"nearest_atoms_Å": {"N": [2.12, 2.13, 2.14, 2.16]}, "guest_off_its_site_Å": 0.07, "largest_move_of_a_host_atom_Å": 0.3, "the_cell's_moment_μB": 2, "moment_on_the_guest_μB": 0.49, "highest_filled_orbital": {"eV": 0.72, "percent_on_the_guest": 21}, "lowest_empty_orbital": {"eV": 1.94, "percent_on_the_guest": 25}}, "-1": {"nearest_atoms_Å": {"N": [2.14, 2.17, 2.17, 2.18]}, "guest_off_its_site_Å": 0.02, "largest_move_of_a_host_atom_Å": 0.3, "the_cell's_moment_μB": 1, "moment_on_the_guest_μB": 0.32, "highest_filled_orbital": {"eV": 1.07, "percent_on_the_guest": 23}, "lowest_empty_orbital": {"eV": 2.27, "percent_on_the_guest": 32}}, "-2": {"nearest_atoms_Å": {"N": [2.22, 2.23, 2.23, 2.23]}, "guest_off_its_site_Å": 0.11, "largest_move_of_a_host_atom_Å": 0.44, "the_cell's_moment_μB": 0, "highest_filled_orbital": {"eV": 1.34, "percent_on_the_guest": 28}, "lowest_empty_orbital": {"eV": 6.47, "percent_on_the_guest": 4}}}}, "DD-RSH-CAM": {"moments_and_shares": "Hirshfeld's and Voronoi's, in our DFT code", "nearest_atoms_of_the_replaced_atom_Å": {"N": [1.89, 1.89, 1.89, 1.9]}, "by_charge": {"+4": {"nearest_atoms_Å": {"N": [2.14, 2.21, 2.22], "Al": [2.72]}, "guest_off_its_site_Å": 0.76, "largest_move_of_a_host_atom_Å": 2.32, "the_cell's_moment_μB": 0, "highest_filled_orbital": {"eV": 0.3, "percent_on_the_guest": 15}, "lowest_empty_orbital": {"eV": 3.62, "percent_on_the_guest": 18}}, "+1": {"nearest_atoms_Å": {"N": [2.15, 2.15, 2.15, 2.15]}, "guest_off_its_site_Å": 0.01, "largest_move_of_a_host_atom_Å": 0.27, "the_cell's_moment_μB": 3, "moment_on_the_guest_μB": 0.51, "highest_filled_orbital": {"eV": -0.24, "percent_on_the_guest": 4}, "lowest_empty_orbital": {"eV": 2.87, "percent_on_the_guest": 18}}, "0": {"nearest_atoms_Å": {"N": [2.14, 2.15, 2.16, 2.18]}, "guest_off_its_site_Å": 0.07, "largest_move_of_a_host_atom_Å": 0.32, "the_cell's_moment_μB": 2, "moment_on_the_guest_μB": 0.42, "highest_filled_orbital": {"eV": 0.84, "percent_on_the_guest": 18}, "lowest_empty_orbital": {"eV": 3.08, "percent_on_the_guest": 22}}, "-1": {"nearest_atoms_Å": {"N": [2.15, 2.18, 2.18, 2.19]}, "guest_off_its_site_Å": 0.01, "largest_move_of_a_host_atom_Å": 0.3, "the_cell's_moment_μB": 1, "moment_on_the_guest_μB": 0.3, "highest_filled_orbital": {"eV": 1.09, "percent_on_the_guest": 20}, "lowest_empty_orbital": {"eV": 3.36, "percent_on_the_guest": 30}}, "-2": {"nearest_atoms_Å": {"N": [2.24, 2.24, 2.24, 2.24]}, "guest_off_its_site_Å": 0.11, "largest_move_of_a_host_atom_Å": 0.44, "the_cell's_moment_μB": 0, "highest_filled_orbital": {"eV": 1.29, "percent_on_the_guest": 24}, "lowest_empty_orbital": {"eV": 7.36, "percent_on_the_guest": 4}}}}}, "structure": {"host": {"relaxed_in": "r²SCAN", "relaxed_by": "our DFT code", "cell": {"a": 3.107, "c": 4.979}, "sites": [["Al", "2b", "1/3", "2/3", 0], ["N", "2b", "1/3", "2/3", 0.3816]], "starting_structure": "a measured one from the Crystallography Open Database"}, "defect_in_r²SCAN": {"supercell_vectors_Å": [[7.768, 2.691, -4.979], [-1.554, 8.072, -4.979], [7.768, 2.691, 4.979]], "the_16_nearest_atoms_from_the_guest_by_charge_Å": {"+1": [["N", -1.75, -1.01, -0.66], ["N", 0.0, 2.02, -0.66], ["N", 1.75, -1.01, -0.66], ["N", 0.0, 0.0, 2.14], ["N", 0.0, 0.0, -3.05], ["Al", 0.0, 1.82, -2.55], ["Al", -1.58, -0.91, -2.55], ["Al", 0.0, 1.84, 2.54], ["Al", -1.6, -0.92, 2.54], ["Al", 1.58, -0.91, -2.55], ["Al", 1.6, -0.92, 2.54], ["Al", -1.56, -2.75, 0.02], ["Al", 1.6, 2.73, 0.02], ["Al", -1.6, 2.73, 0.02], ["Al", -3.17, 0.02, 0.02], ["Al", 3.17, 0.02, 0.02]], "0": [["N", 1.76, -1.03, -0.62], ["N", -0.08, 2.05, -0.63], ["N", -1.82, -0.97, -0.62], ["N", -0.04, 0.02, 2.17], ["N", -0.04, 0.02, -3.02], ["Al", 1.55, -0.9, -2.47], ["Al", -0.06, 1.84, -2.49], ["Al", -1.62, -0.88, -2.49], ["Al", 1.54, -0.9, 2.55], ["Al", 3.12, 0.01, 0.04], ["Al", 1.55, -2.72, 0.04], ["Al", 1.52, 2.73, 0.04], ["Al", -1.61, -2.7, 0.04], ["Al", -0.05, 1.85, 2.55], ["Al", -1.64, -0.89, 2.56], ["Al", -1.64, 2.75, 0.05]], "-1": [["N", -0.01, 0.0, 2.15], ["N", 1.79, -1.05, -0.67], ["N", -0.03, 2.08, -0.67], ["N", -1.83, -1.03, -0.68], ["N", -0.02, 0.0, -3.06], ["Al", 1.56, -0.91, -2.51], ["Al", -0.03, 1.83, -2.5], ["Al", 1.57, -0.91, 2.51], ["Al", -0.02, 1.83, 2.5], ["Al", -1.6, -0.9, -2.5], ["Al", -1.6, -0.91, 2.5], ["Al", 1.54, 2.72, -0.01], ["Al", 3.13, 0.0, -0.01], ["Al", 1.56, -2.72, -0.01], ["Al", -1.59, -2.7, -0.02], ["Al", -1.59, 2.73, -0.01]], "-2": [["N", -0.01, 0.0, 2.23], ["N", 1.8, -1.04, -0.85], ["N", -0.02, 2.08, -0.84], ["N", -1.82, -1.02, -0.84], ["Al", 1.56, -0.9, 2.4], ["Al", -0.02, 1.82, 2.4], ["Al", -1.58, -0.9, 2.4], ["Al", 1.52, 2.7, -0.14], ["Al", -1.58, -2.67, -0.14], ["Al", 1.56, -2.68, -0.14], ["Al", 3.11, -0.01, -0.14], ["Al", -1.56, 2.72, -0.15], ["Al", -3.14, -0.01, -0.15], ["Al", 1.55, -0.9, -2.65], ["Al", -0.02, 1.81, -2.64], ["Al", -1.58, -0.89, -2.64]]}}}, "notes": {"on all the methods": ["Charges from +4 to −4 were calculated, in a supercell of 64 atoms whose images lie 9.6 Å apart. There, at one mean-value k-point, away from Γ, VASP relaxed 66 defect structures with PBEsol, and then, with r²SCAN, the best at each charge that the defect held. A relaxation stops, often at its first step in the second functional, once it is predicted to gain under 4 meV more in the first or 8 meV in the second (16 after its first step), and that gain is counted. One that runs out of steps may have up to 50 meV left. The size correction (after Kumagai and Oba) uses a static permittivity of 7.8 to 9.2 by axis. Of the structures in PBEsol, 20 began from random distortions, at charges of +2, +1, 0, −1 and −2. Where PBEsol left other forms near the best there, the lowest few were relaxed in r²SCAN too. Last, two in PBEsol began from the best structure of a nearby charge. That stage found no clearly lower state that is counted.", "Only the nearest neighbours are listed, so longer bonds may be left out.", "Every value leaves out spin–orbit coupling, which in r²SCAN hardly changes the host's gap.", "The host was relaxed with its symmetry kept. On a coarser k-mesh that both codes took, VASP's gap with the supercell's PAW files differs from our DFT code's in HSE06 by −0.013 eV (−0.2%), and in DD-RSH-CAM by −0.056 eV (−0.9%). The conduction-band bottom is set by our DFT code's gap, so depths below it from VASP's cells would change by as much against VASP's own.", "DD-RSH-CAM's share of exact exchange comes from the electronic permittivity in r²SCAN, and wasn't made self-consistent. Fitted to the screening in the random-phase approximation on r²SCAN's bands, its inverse range is 1.43 Å⁻¹.", "The search can still miss a lower structure. In 91 settled defects of a random sample, twelve further random starting structures at each charge that they held lowered the least energy at some Fermi level by over 0.1 eV in 11, in r²SCAN's first supercell. The median of those falls was 0.4 eV (17% of the gap), and the largest 1.9 eV. Counting unstable charges too, 27 of 424 states fell by over 0.1 eV. This record's values include no such further random structures.", "To scale any error here, 0.1 eV is 1.8% of this crystal's gap in HSE06. The tests and other runs of ours that the methods' notes cite mostly used earlier builds of the programs."], "on r²SCAN": ["At a charge of +2, HSE06's search found another spin lower, by up to 0.56 eV. That may not have been run or counted in r²SCAN, so its energy there may be too high, and a level wrong or missing.", "Aligned by the mean electrostatic potential, HSE06's valence-band top lies 0.65 eV below r²SCAN's, and its conduction-band bottom 0.04 eV above r²SCAN's, whose gap is 4.91 eV with the supercell's settings. Unless it is said below, a deep level stays put while those edges move, so its depth changes by that edge's shift.", "With r²SCAN, VASP also relaxed the states that are stable or nearly so in a larger supercell, of 156 atoms whose images lie 12.3 Å apart, and corrected them likewise. That changed their energies by −0.01 eV at +1, +0.04 eV at 0, −0.02 eV at −1 and −0.01 eV at −2. The results include those changes, while the structures and the relaxation that follows a capture are the first cell's. Any other charge takes the change of the nearest one that was repeated. Counting from the valence-band top, the first cell alone gave (+1/0) at 1.21 eV; (0/−1) at 2.01 eV; (−1/−2) at 2.74 eV.", "At a charge of −2, it has 4 N at 2.24 Å, where Al had 4 N at 1.89 Å. At a charge of −1, with one unpaired electron and 66% of the atoms' spin on one Ag and one N, it has 4 N at 2.15 to 2.20 Å, where Al had 4 N at 1.89 Å. At a charge of 0, with two unpaired electrons and 78% of the atoms' spin on one Ag and three N, it has 4 N at 2.13 to 2.17 Å, where Al had 4 N at 1.89 Å. At a charge of +1, with three unpaired electrons and 83% of the atoms' spin on one Ag and four N, it has 4 N at 2.13 Å, where Al had 4 N at 1.89 Å.", "At a charge of −1 the defect can capture an electron from the conduction-band bottom, which frees 2.85 eV. The atoms then move, by 1.8 amu^½ Å in mass-weighted distance, and give 0.61 eV to phonons, so the emission peaks at 2.24 eV. Of that relaxation, 0.25 eV is the correction for the cell's size, mostly for the ions' polarisation beyond it. The motion and its forces are only those within the cell. By the forces that set off that motion, the phonons' mean energy is 77 meV, and so the Huang–Rhys factor is 7.9. That makes the band 0.51 eV wide at half its height in the cold, and 0.54 eV at 300 K. The two states' parabolas cross 2.1 eV up, which is the classical barrier to capture without light. Any error in HSE06's gap passes into these energies. Stiff modes rule the phonons' mean energy, so the Huang–Rhys factor is a lower bound. This isn't the light of a transition within Ag's own d or f shells, which wasn't calculated. In our tests of an earlier version of this method in GaN, emission peaks were 0.15 to 0.9 eV too low, or 4 to 26% of its gap.", "At a charge of 0 at least one starting structure didn't settle, or moved atoms too far out for this cell, and is left out. Where Ag has a partly filled d or f shell, its levels are less sure, since r²SCAN misplaces such a shell.", "With the Fermi level at the valence-band top, the formation energy is 6.38 eV at a charge of +4, 6.29 eV at +3, 17.79 eV at −3 and 24.25 eV at −4. By these runs those charges are never stable, and in a larger cell the defect may not keep them.", "N₂ is taken as no richer than at 1000 K and 1 bar, and all else is at 0 K. With the Fermi level less than 0.22 eV below the conduction-band bottom its energy is below zero, so it would form until it had pushed the Fermi level back.", "The supercell's shape and volume were held, and the strain around this Ag reaches its images, so the formation energies may be too high or too low.", "HSE06 often makes so wide a gap too narrow, by a few tenths of an eV or, in the widest, by over 2 eV, so levels may lie further from one edge or both than is given, and one just inside the true gap may be missed. The edges' error also passes into the formation energies of charged states, and of those with a shallow or localised carrier.", "The chemical potentials rest on energies at 0 K in r²SCAN, by our DFT code, of the elements, the host and any competing phases, each relaxed within its symmetry and searched for lower magnetic states in small cells. Those phases were picked from lists of known and predicted crystals by earlier calculations and learned potentials' estimates, so one may have been missed. Unmeasured cells that seem to be only the host with a little of the guest weren't counted."], "on HSE06": ["Our DFT code then relaxed the perfect cell and nine of the defect's structures in HSE06, on the same lattice. The perfect cell's atoms hardly moved. The valence-band top and the gap of 5.60 eV are HSE06's by our DFT code for the crystal's own cell, whose atoms were relaxed likewise, but on a k-mesh and with its symmetry kept. That hardly changed the gap.", "At each structure's end our DFT code searched for a lower electronic state, with the net spin free. The atoms were held in that search, so it can miss a state that is lower only once they have moved. At a charge of +2 the state that counts is that search's, with two unpaired electrons, and lies 0.56 eV below the state with no net spin from which the search began, which is part of its gain on relaxing.", "With r²SCAN, VASP also relaxed the states that are stable or nearly so in a larger supercell, of 156 atoms whose images lie 12.3 Å apart, and corrected them likewise. That changed their energies by −0.01 eV at +1, +0.04 eV at 0, −0.02 eV at −1 and −0.01 eV at −2. HSE06 wasn't run in that cell, and its energies at those charges are given the same changes. Any other charge takes the change of the nearest one that was repeated.", "As the Fermi level rises through the gap, the defect's charge goes from +1 to 0, then −1, then −2. (+1/0) lies 1.01 eV above the valence-band top and 4.59 eV below the conduction-band bottom. (0/−1) lies 1.66 eV above the valence-band top and 3.94 eV below the conduction-band bottom. (−1/−2) lies 2.48 eV above the valence-band top and 3.12 eV below the conduction-band bottom.", "Counting from the valence-band top, the study from r²SCAN's energies, in the same gap, has (+1/0) at 1.26 eV; (0/−1) at 1.95 eV; (−1/−2) at 2.74 eV.", "At a charge of −2, it has 4 N at 2.23 Å, where Al had 4 N at 1.89 Å. At a charge of −1, with one unpaired electron and 63% of the atoms' spin on one Ag and one N, it has 4 N at 2.14 to 2.18 Å, where Al had 4 N at 1.89 Å. At a charge of 0, with two unpaired electrons and 76% of the atoms' spin on one Ag and three N, it has 4 N at 2.12 to 2.16 Å, where Al had 4 N at 1.89 Å. At a charge of +1, with three unpaired electrons and 78% of the atoms' spin on one Ag and four N, it has 4 N at 2.12 Å, where Al had 4 N at 1.89 Å.", "The defect's own relaxation in HSE06 gained 0.18 eV at +4, 0.10 eV at +3, 0.59 eV at +2, 0.00 eV at +1, 0.01 eV at 0, 0.01 eV at −1, 0.01 eV at −2, 0.01 eV at −3 and 0.01 eV at −4.", "At a charge of −1 the defect can capture an electron from the conduction-band bottom, which frees 3.12 eV. The atoms then move, by 1.7 amu^½ Å in mass-weighted distance, and give 0.60 eV to phonons, so the emission peaks at 2.52 eV. Of that relaxation, 0.24 eV is the correction for the cell's size, mostly for the ions' polarisation beyond it. The motion and its forces are only those within the cell. By the forces that set off that motion, the phonons' mean energy is 76 meV, and so the Huang–Rhys factor is 7.9. That makes the band 0.50 eV wide at half its height in the cold, and 0.53 eV at 300 K. The two states' parabolas cross 2.6 eV up, which is the classical barrier to capture without light. Any error in HSE06's gap passes into these energies. Stiff modes rule the phonons' mean energy, so the Huang–Rhys factor is a lower bound. This isn't the light of a transition within Ag's own d or f shells, which wasn't calculated. This hybrid's light, as it's calculated here, wasn't checked against measurement.", "At a charge of 0 at least one starting structure didn't settle, or moved atoms too far out for this cell, and is left out. Where Ag has a partly filled d or f shell, its levels are less sure, since its starting structures and spins come from semilocal functionals, and a hybrid too can misplace such a shell.", "HSE06 often makes so wide a gap too narrow, by a few tenths of an eV or, in the widest, by over 2 eV, so levels may lie further from one edge or both than is given, and one just inside the true gap may be missed.", "The search can miss holes that are trapped on separate anions, and the hybrid was given a further start for them only where its notes say so, on one choice of atoms. So a state with several holes may lie lower than any here, by some tenths of an eV or more, which would move or add levels on the valence band's side."], "on DD-RSH-CAM": ["Our DFT code then relaxed the perfect cell and nine of the defect's structures in DD-RSH-CAM, on the same lattice. The perfect cell's atoms hardly moved. The valence-band top and the gap of 6.40 eV are DD-RSH-CAM's by our DFT code for the crystal's own cell, whose atoms were relaxed likewise, but on a k-mesh and with its symmetry kept. That hardly changed the gap. DD-RSH-CAM's share of exact exchange falls from 100% at short range to 24% at long range, which is the inverse of the crystal's electronic permittivity, and is half way between at 0.3 Å.", "At each structure's end our DFT code searched for a lower electronic state, with the net spin free. The atoms were held in that search, so it can miss a state that is lower only once they have moved. At a charge of +2 the state that counts is that search's, with two unpaired electrons, and lies 1.13 eV below the state with no net spin from which the search began, which is part of its gain on relaxing.", "With r²SCAN, VASP also relaxed the states that are stable or nearly so in a larger supercell, of 156 atoms whose images lie 12.3 Å apart, and corrected them likewise. That changed their energies by −0.01 eV at +1, +0.04 eV at 0, −0.02 eV at −1 and −0.01 eV at −2. DD-RSH-CAM wasn't run in that cell, and its energies at those charges are given the same changes. Any other charge takes the change of the nearest one that was repeated.", "As the Fermi level rises through the gap, the defect's charge goes from +4 to +1, then 0, then −1, then −2. (+4/+1) lies 0.34 eV above the valence-band top and 6.06 eV below the conduction-band bottom. It takes more than one electron at once (negative U), and there the charge +3 lies 0.14 eV higher and +2 lies 0.28 eV higher. (+1/0) lies 1.68 eV above the valence-band top and 4.72 eV below the conduction-band bottom. (0/−1) lies 2.25 eV above the valence-band top and 4.15 eV below the conduction-band bottom. (−1/−2) lies 2.99 eV above the valence-band top and 3.41 eV below the conduction-band bottom.", "Counting from the valence-band top, the study from r²SCAN's energies, in HSE06's gap of 5.6 eV, has (+1/0) at 1.26 eV; (0/−1) at 1.95 eV; (−1/−2) at 2.74 eV. That puts (+1/0) 4.34 eV, (0/−1) 3.65 eV and (−1/−2) 2.85 eV below HSE06's conduction-band bottom.", "At a charge of −2, it has 4 N at 2.24 Å, where Al had 4 N at 1.89 Å. At a charge of −1, with one unpaired electron and 66% of the atoms' spin on one N and one Ag, it has 4 N at 2.15 to 2.19 Å, where Al had 4 N at 1.89 Å. At a charge of 0, with two unpaired electrons and 79% of the atoms' spin on one Ag and three N, it has 4 N at 2.14 to 2.18 Å, where Al had 4 N at 1.89 Å. At a charge of +1, with three unpaired electrons and 81% of the atoms' spin on one Ag and four N, it has 4 N at 2.15 Å, where Al had 4 N at 1.89 Å. At a charge of +4, it has 3 N at 2.14 to 2.22 Å, where Al had 4 N at 1.89 Å (of which 1 N is now 2.82 Å away), and lies 0.8 Å off the site, and one N atom has moved 2.3 Å off its site, and two N have formed a bond of 1.10 Å.", "The defect's own relaxation in DD-RSH-CAM gained 0.43 eV at +4, 0.24 eV at +3, 1.17 eV at +2, 0.02 eV at +1, 0.02 eV at 0, 0.01 eV at −1, 0.01 eV at −2, 0.02 eV at −3 and 0.03 eV at −4.", "At a charge of −1 the defect can capture an electron from the conduction-band bottom, which frees 3.41 eV. The atoms then move, by 1.6 amu^½ Å in mass-weighted distance, and give 0.64 eV to phonons, so the emission peaks at 2.77 eV. Of that relaxation, 0.25 eV is the correction for the cell's size, mostly for the ions' polarisation beyond it. The motion and its forces are only those within the cell. By the forces that set off that motion, the phonons' mean energy is 77 meV, and so the Huang–Rhys factor is 8.3. That makes the band 0.52 eV wide at half its height in the cold, and 0.55 eV at 300 K. The two states' parabolas cross 3.0 eV up, which is the classical barrier to capture without light. Any error in DD-RSH-CAM's gap passes into these energies. Stiff modes rule the phonons' mean energy, so the Huang–Rhys factor is a lower bound. This isn't the light of a transition within Ag's own d or f shells, which wasn't calculated. This hybrid's light, as it's calculated here, wasn't checked against measurement.", "At a charge of 0 at least one starting structure didn't settle, or moved atoms too far out for this cell, and is left out. Where Ag has a partly filled d or f shell, its levels are less sure, since its starting structures and spins come from semilocal functionals, and a hybrid too can misplace such a shell.", "The search can miss holes that are trapped on separate anions, and the hybrid was given a further start for them only where its notes say so, on one choice of atoms. So a state with several holes may lie lower than any here, by some tenths of an eV or more, which would move or add levels on the valence band's side."]}, "run_times": ["HSE06 single point, with a search for lower states, in our DFT code (64 atoms): 76 s on 8 vCPUs (AMD EPYC).", "HSE06 relaxation, with a search for lower states, in our DFT code, 10 runs (64 atoms): 37 to 991 s each on 8 vCPUs (AMD EPYC, Intel Xeon).", "HSE06 band edges of the host in our DFT code, 2 runs (4 atoms): 5 to 7 s each on 16 vCPUs (AMD EPYC, Intel Xeon).", "HSE06 relaxation of the host's own cell in our DFT code (4 atoms): 16 s on 8 vCPUs (Intel Xeon).", "DD-RSH-CAM single point, with a search for lower states, in our DFT code (64 atoms): 127 s on 8 vCPUs (AMD EPYC).", "DD-RSH-CAM relaxation, with a search for lower states, in our DFT code, 10 runs (64 atoms): 60 to 1,896 s each on 8 vCPUs (AMD EPYC, Intel Xeon).", "DD-RSH-CAM band edges of the host in our DFT code (4 atoms): 6 s on 16 vCPUs (AMD EPYC).", "DD-RSH-CAM relaxation of the host's own cell in our DFT code (4 atoms): 20 s on 8 vCPUs (Intel Xeon).", "HSE06 single point, with a search for lower states, in our DFT code (64 atoms): 10 s on one H200.", "DD-RSH-CAM single point, with a search for lower states, in our DFT code (64 atoms): 18 s on one H200.", "HSE06 single point of a reference in our DFT code, 2 runs (1 atoms): 12 to 20 s each on 8 vCPUs (AMD EPYC).", "r²SCAN single point, with a search for lower states, in our DFT code, 5 runs (64 atoms): 32 to 205 s each on 8 vCPUs (AMD EPYC, Intel Xeon).", "r²SCAN single point of a reference in our DFT code, 2 runs (1 atoms): 3 to 7 s each on 8 vCPUs (AMD EPYC).", "G₀W₀ of the host in our DFT code (4 atoms): 4 s on 16 vCPUs (AMD EPYC).", "G₀W₀ of a doped supercell in our DFT code (64 atoms): 18 s on 16 vCPUs (AMD EPYC)."]}